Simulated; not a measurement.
{"formula": "BiGeTe3", "space_group": "P-31m", "property": "dielectric response", "method": {"name": "r²SCAN perturbation theory for the field, and r²SCAN+rVV10 finite displacements for the vibrations, at 0 K", "program": "dft", "known_error": "In our tests of r²SCAN on salts of Pb or Bi, without spin–orbit coupling, the static permittivity was typically 17% from the measured one and up to 68% (12 crystals), and the electronic permittivity was typically 26% too low where it was over 10 (6 crystals)."}, "notes": ["The indices and the reflectance, at normal incidence, hold well below the gap and above the vibrations, and the polarisability is by Clausius and Mossotti's relation. A single permittivity is a mean over directions, and the single index and the reflectance follow from the mean electronic permittivity. The principal indices are listed lowest first, and the birefringence is their spread.", "Tensors have x along a and y in the plane of a and b, and a Born tensor is that of the atom at its site's listed position, with a row for each direction of the field.", "The listed frequencies are harmonic, at Γ and transverse, with each degenerate set given once. Stability away from Γ wasn't calculated.", "The remaining notes are on the crystal's structure and ground state.", "Without spin–orbit coupling, the gap in r²SCAN+rVV10 of a compound of Pb, Bi or Po can be far wider than the real one, as it is in PbTe and Bi₂Te₃.", "With spin–orbit coupling a gap in r²SCAN+rVV10 is usually too narrow, so it needn't be nearer the real one than the gap without."], "caution": "Some of these results are doubtful; see the notes after them.", "structure": {"cell": {"a": 7.359, "c": 7.258}, "sites": [["Bi", "2c", "1/3", "2/3", 0], ["Ge", "2e", 0, 0, 0.1661], ["Te", "6k", 0.3349, 0, 0.277]], "relaxed_in": "r²SCAN+rVV10", "starting_structure": "a calculated one, made by putting other elements into a structure from the Materials Project or the Crystallography Open Database and relaxing it with the learned potential PET-OMat"}, "values": {"static_permittivity": 28.4, "electronic_permittivity": 14.8, "ionic_permittivity": 13.6, "refractive_index": 3.85, "principal_refractive_indices": [3.311, 4.089, 4.089], "birefringence": 0.778, "reflectance_below_the_gap": 0.345, "electronic_polarisability_Å3_per_formula_unit": 33.4, "static_permittivity_tensor": [[36.6, 0, 0], [0, 36.6, 0], [0, 0, 11.9]], "electronic_permittivity_tensor": [[16.7, 0, 0], [0, 16.7, 0], [0, 0, 11.0]], "born_charges_e": [{"site": "Bi", "mean": 4.99, "tensor": [[6.35, 0, 0], [0, 6.35, 0], [0, 0, 2.27]]}, {"site": "Ge", "mean": 1.86, "tensor": [[2.85, 0, 0], [0, 2.85, 0], [0, 0, -0.11]]}, {"site": "Te", "mean": -2.28, "tensor": [[-3.02, 0, 1.2], [0, -3.12, 0], [0.44, 0, -0.72]]}], "infrared_active_frequencies_cm-1": [56, 63, 76, 103, 129, 169, 225], "permittivity_that_each_adds": [0.12, 0.03, 12.4, 0.28, 0.19, 0.02, 0.59], "other_optical_frequencies_cm-1": [24, 59, 67, 73, 88, 91, 100, 108, 131, 219, 289], "highest_polar_longitudinal_frequency_cm-1": 232}, "ground_state": {"method": "r²SCAN+rVV10", "program": "dft", "energy_above_hull_meV_per_atom": 0, "magnetic_order": "none"}, "notes_on_the_results": {"notes": ["Of the 13.6 that the ions add to the mean permittivity, 12.4 comes from the vibration at 76 cm⁻¹ (kinetic energy 51% Te and 49% Bi). The lowest vibration that adds 0.1 or more is at 56 cm⁻¹ (48% Ge, 26% Bi and 26% Te), and adds 0.12. The polar vibrations' mean frequency, weighted by what each adds and taken over inverse squares, is 78 cm⁻¹.", "The lowest optical vibration's kinetic energy is 51% Te and 49% Bi, and the highest one's 96% Ge.", "Spin–orbit coupling closes the gap in r²SCAN+rVV10, so these values, which leave it out, may be far off.", "With so narrow a gap the electronic permittivity can be far off.", "The structure's symmetry forbids piezoelectricity."]}, "run_times": {"this_property": ["r²SCAN+rVV10 finite-difference Γ-point phonons with their ground state (10 atoms, 5×5×5 k-mesh): 3.1 min on 16 vCPUs (Intel Xeon).", "r²SCAN DFPT permittivity and Born charges with their ground state (10 atoms, 5×5×5 k-mesh, 8×8×8 k-mesh for the field's response in a reduced basis): 4.8 min on 16 vCPUs (AMD EPYC).", "r²SCAN DFPT permittivity and Born charges with their ground state (10 atoms, 8×8×8 k-mesh, 12×12×12 k-mesh for the field's response in a reduced basis): 15 min on 32 vCPUs (AMD EPYC).", "Together these used 10 vCPU-hours."]}}